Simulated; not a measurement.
{"formula": "BaCuAuP", "space_group": "P4/nmm", "property": "orbital make-up of the electronic states", "method": {"name": "r²SCAN, with Löwdin's projections of the states", "program": "our DFT code", "known_error": "In our tests on 61 crystals, our DFT code and VASP agreed within 0.05 eV on a centre and 1 point on a share nine times in ten, but another choice of orbitals often changes a share by 10 to 60% of itself, and typically moves a centre by 0.1 eV, or by 0.3 for an early metal's d and 0.7 for a metal's p."}, "notes": ["Our DFT code projects the states on free atoms' orbitals, made orthogonal by Löwdin's method, and our own script averages over energy, so counts and shares are approximate.", "A shell's centre is the mean energy of the middle 80% of its filled states, over all its element's atoms, and its marks are the means around their 10% and 90% points. Its count includes its share of the bonds, so a formally empty shell has one too.", "Energies are from the Fermi level, and states are counted down to −12 eV, or −17 for Ba 5p and P 3p. A shell may have gaps between its marks, so its centre is a mean and needn't be a level. Weight in a distant band can pull a mark far out, and the centre too.", "Densities of states are of both spins, and are converged to about 5%, except beside narrow peaks and in dips. Those at the Fermi level are averaged over about 0.1 eV, so beside a steep edge they take in its tail.", "The rest of the states lies in shells that aren't named, such as most elements' outer s, or in no orbital, as between the atoms. Most metals' empty p shells aren't projected on, so their neighbours' counts and shares take in part of that weight.", "The empty d shell of Ba is projected on for the shares, and not for the counts.", "The d shell of Ba is wide enough to take in part of the neighbours' states, so its weight at the Fermi level can be too high.", "These states are calculated without spin–orbit coupling, which would split Au 5d and Ba 5p."], "values": {"filled_shells": {"Ba 5p": {"electrons_per_atom": 6.0, "centre_eV": -13.58, "lower_mark_eV": -14.0, "upper_mark_eV": -12.5}, "Cu 3d": {"electrons_per_atom": 9.7, "centre_eV": -3.07, "lower_mark_eV": -4.3, "upper_mark_eV": -1.5}, "Au 5d": {"electrons_per_atom": 9.8, "centre_eV": -4.32, "lower_mark_eV": -5.6, "upper_mark_eV": -3.1}, "P 3p": {"electrons_per_atom": 4.5, "centre_eV": -2.89, "lower_mark_eV": -5.3, "upper_mark_eV": -0.4}}, "states_at_the_fermi_level_per_eV_per_atom": 0.44, "mean_states_per_eV_per_atom_in_ranges_from_the_fermi_level": {"−1.5 to 0 eV": 0.53, "−0.3 to 0 eV": 0.54, "0 to 0.3 eV": 0.35, "0 to 1.5 eV": 0.29}, "shares_at_the_fermi_level_percent": {"P 3p": 45, "Cu 3d": 20, "Ba 5d": 15, "Au 5d": 2, "the rest": 18}, "states_at_the_fermi_level_per_eV_per_atom_of_its_element": {"Ba 5d": 0.27, "Cu 3d": 0.35, "Au 5d": 0.038, "P 3p": 0.78}}, "structure": {"origin_choice": 2, "cell": {"a": 3.961, "c": 11.404}, "sites": [["Ba", "2c", 0.25, 0.25, 0.2521], ["Cu", "2a", 0.75, 0.25, 0], ["Au", "2b", 0.75, 0.25, 0.5], ["P", "2c", 0.25, 0.25, 0.8863]], "relaxed_in": "r²SCAN", "starting_structure": "a calculated one from the Alexandria database"}, "ground_state": {"method": "r²SCAN", "program": "our DFT code", "energy_above_hull_meV_per_atom": 96, "magnetic_order": "none"}, "notes_on_the_results": {"notes": ["Within 1.5 eV of the Fermi level the density of states, per eV and atom and averaged over about 0.1 eV, is highest (0.62) at −0.75 eV. It stays above half of that from −1.78 to +0.23 eV, which reaches beyond those 1.5 eV. Within 1.5 eV of the Fermi level it is lowest (0.18) at +0.75 eV."]}, "run_times": {"this_property": ["Our DFT code, r²SCAN single point with density of states, 2 runs (8 atoms, 243 k-points, 1,734-point k-mesh for the density of states): 24 to 26 s each on 16 vCPUs (Intel Xeon).", "Of these, the runs added for the analysis of the shells (methods run: r²SCAN) used 6.9 vCPU-minutes.", "Of these, the runs added for the analysis of the Fermi level (methods run: r²SCAN) used 6.4 vCPU-minutes.", "A calculation may also rest on runs that weren't added for it."]}}